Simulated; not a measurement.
{"formula": "Sn7GeO16", "space_group": "Immm", "property": "point defect", "of": {"defect": "Ge on Sn's site", "site": ["Sn", "2a", 0, 0, 0]}, "method": {"name": "HSE06 supercell at one k-point, with the atoms held where r²SCAN left them after a search in PBEsol, and corrected for its size", "program": "VASP 6.6.1, with our DFT code for the band gap and the permittivities, and pydefect 0.10.1 for the correction", "known_error": "This sort of defect wasn't checked systematically, but donors' levels deeper than 0.1 eV were 0.3 eV from measured ones on average, and anion vacancies' 0.5 eV."}, "notes": ["An electron that might trap itself beside it wasn't sought.", "The remaining notes are on the crystal's structure and ground state.", "The gap of an oxide of Zn, Cd, In or tetravalent Sn in r²SCAN is often half the real one."], "caution": "Some of these results are doubtful; see the notes after them.", "values": {"stable_charges": null, "transition_levels": null}, "structure": {"cell": {"a": 6.671, "b": 6.682, "c": 12.634}, "sites": [["Sn", "2a", 0, 0, 0], ["Sn", "4i", 0, 0, 0.2544], ["Sn", "4j", 0.5, 0, 0.1233], ["Sn", "4j", 0.5, 0, 0.3765], ["Ge", "2c", 0.5, 0.5, 0], ["O", "4e", 0.3035, 0, 0], ["O", "4f", 0.2051, 0.5, 0], ["O", "8l", 0, 0.1872, 0.3849], ["O", "8l", 0, 0.1944, 0.1268], ["O", "8m", 0.3064, 0, 0.2491]], "relaxed_in": "r²SCAN", "starting_structure": "an ordered model of a disordered alloy, made by putting other elements into a structure from the Materials Project or the Crystallography Open Database and relaxing it with the learned potential PET-OMat"}, "ground_state": {"method": "r²SCAN", "program": "our DFT code", "energy_above_hull_meV_per_atom": 20, "magnetic_order": "none"}, "notes_on_the_results": {"notes": ["Charges from +2 to −2 were calculated, in a supercell of 120 atoms whose images lie 12.3 Å apart. There, at one mean-value k-point, away from Γ, VASP relaxed 17 defect structures with PBEsol, and then, with r²SCAN, the best at each charge that the defect held. A relaxation stops, often at its first step in the second functional, once it is predicted to gain under 4 meV more in the first or 8 meV in the second, and that gain is counted. One that runs out of steps may have up to 50 meV left. The size correction (after Kumagai and Oba) uses a static permittivity of 9.9 to 13.1 by axis. Of three sites it is on the one that is lowest at a charge of 0, by 0.10 and 0.15 eV in PBEsol. Its other charges were started only there, and on another site its levels may differ. Of the four sites that Sn has, only three were calculated.", "VASP then ran HSE06 on two of the defect's structures and on the perfect cell, with the atoms held. Those are the states that were stable in r²SCAN or might become so, and the hybrid hasn't tested any other charge. The valence-band top is the perfect cell's highest level, moved by r²SCAN's step from its k-point to the true top, and the gap of 2.8 eV is HSE06's by our DFT code. These values leave out spin–orbit coupling, which hardly changes the ground state's gap.", "Its levels in HSE06 aren't settled, since the study in r²SCAN, with self-interaction taken out, traps a hole on it, and the hybrid binds it less than that study does, and by under 0.6 eV if at all, on a structure from that study.", "Counting from the valence-band top, the study from r²SCAN's energies, in the same gap, has (+1/0) at 0.39 eV. That study's energy at a charge of +1 isn't plain r²SCAN's, whose self-interaction tends to spread a carrier. The trapped hole's energy is taken from its orbital, as calculated in the same structure without that carrier. Not all of that study's levels are settled.", "These further numbers aren't settled. By HSE06's own states, at +1 and 0, (+1/0) lies 0.06 eV above the valence-band top."]}, "run_times": {"this_property": ["Our DFT code, r²SCAN single point (24 atoms, 32 k-points): 11 s on 4 vCPUs (AMD EPYC).", "Our DFT code, HSE06 single point (24 atoms, 32 k-points): 51 s on 16 vCPUs (AMD EPYC).", "Our DFT code, r²SCAN single point with band energies (24 atoms, 75 k-points, bands at 4 k-points): 14 s on 4 vCPUs (AMD EPYC).", "Our DFT code, r²SCAN DFPT Γ-point phonons, permittivity and Born charges with their ground state (24 atoms, 72 k-points, further k-points of its own for the field's response): 2.2 min on 16 vCPUs (AMD EPYC).", "pydefect, finite-size charge corrections, 18 runs: 2 to 4 s each on 4 vCPUs, summing to 49 s.", "Its runs, timed or not, include those on the perfect crystal, and the semilocal search for the defect's structures."]}}